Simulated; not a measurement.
{"step": "Mo(PF2)(PF3)3* → Mo(PF3)3* + PF2*", "face": "Mo(110)", "about": "Part of a network of reactions for the thermal atomic layer deposition of Mo on itself. The slab was cut from the crystal at rev-vdW-DF2's lattice (a = 3.149 Å), and is 6.7 Å thick, with its lowest 50% of atoms held. In rev-vdW-DF2's tests of this slab with Cl, CO and an adatom, a finer k-mesh than the energies' moved an energy of adsorption by up to 0.03 eV (1.5%), a wider cell (where the site was the same) by 0.02 eV (0.8%), and more held layers by 0.02 eV (0.9%), where the percentages are of those energies' mean size. ", "method": "Plane-wave PAW DFT in our DFT code. rev-vdW-DF2 made the structures and vibrations, from starts that learned potentials proposed, and r²SCAN+rVV10, optB88-vdW and RPBE are single points on those structures. optB88-vdW is close kin to rev-vdW-DF2, so their agreement shows little, and RPBE has no dispersion, so it binds large fragments too weakly. A star marks what is adsorbed. Each fragment is alone in its cell on a clean face, where a film that grows is crowded and rough. Energies are electronic, with no zero-point energy unless they say so. The slab is Mo100, with its lowest 50 atoms held, in a cell of 1.75 nm² by 25 Å, with a dipole correction. Its k-mesh is 2×2 shifted for structures and 3×3 for energies, which are extrapolated from a Gaussian smearing of 0.2 eV. Each energy had a search for lower electronic states. rev-vdW-DF2's also tested for a magnet, and the other methods have spin only where it found one. Wavenumbers are with the slab held still, so by the reduced mass the stretch of a bond to one of its atoms is too low, by up to about half where that atom is much the lighter. Reactants and products are each at their lowest found, and apart, from runs that aren't among those timed here. Atoms count as bonded within 1.22 times the sum of their covalent radii plus 0.1 Å, and hollows of different stacking aren't told apart.", "search": "The learned potential PET-MAD began 18 scans and 40 guesses with the bonds half made, and refined the lowest, which it also tried at 24 other places. Another learned potential climbed from 32 copies of the lowest tops. DFT tried 4 of the lowest paths, and a lower one may exist. Moves between sites and conformers are taken to be faster than the step. One calculator jumped between all these structures, which is the likely cause of any warning on its trajectory's energy.", "known_errors": ["Against 15 barriers of small molecules on Ru, Rh, Ir and NiAl, derived from measurements (three are those of functionals that match molecular beams, one of them RPBE), the mean absolute error was 0.41 eV (46% of the mean size) in rev-vdW-DF2, 0.50 (55%) in r²SCAN+rVV10, 0.35 (39%) in optB88-vdW and 0.16 (18%) in RPBE. On average rev-vdW-DF2 put the 7 from the gas 0.56 eV (77%) too low, the 5 splittings on the surface 0.29 eV (31%) too low and the 3 recombinations 0.28 eV (22%) too high. In rev-vdW-DF2, 29 differences between them of over 0.2 eV (0.87 on average) were 58% off, and 86% had the right sign. So rev-vdW-DF2 missed our pass mark (0.2 eV and 25%, with differences under 50% off and 85% right in sign). RPBE met it. Trends between faces are barely tested. No measured case had a halogen, a precursor or a large ligand, or was on Mo or a silicide.", "In all 26 whole reactions that were checked against tabulated enthalpies (of metal halides, carbonyls and RuO₄), all four methods put the way from the gaseous precursor to the film too far uphill, by a mean 1.6 to 1.9 eV a molecule (47% to 57% of the mean size). Their spread doesn't show this error, and how it's shared among the steps is unknown.", "A random 162 steps were searched again on PET-MAD alone, about three times as hard and from another seed. In rev-vdW-DF2 its top was over 0.1 eV lower (about 14% of a typical barrier) in 24, and that much higher in 11. Only 10 of the lower ones were converged saddles that lead to the products, and those were at most 0.5 eV lower.", "As a test of the program alone, VASP made r²SCAN+rVV10 single points on the same structures for 1099 steps of smaller fragments without spin. Its barriers differed from our DFT code's by a mean 0.004 eV (0.6% of their mean size), and by at most 0.03."], "outcome": "The top is a saddle that was converged on DFT's forces, with a negative curvature along its mode. DFT relaxations from its two sides gave the structures before and after it. Those could stop at 0.05 eV/Å, so either may be a shelf and no true minimum.", "top_above_the_reactants_eV": {"r²SCAN+rVV10": 0.71, "optB88-vdW": 0.65, "RPBE": 0.77}, "reaction_energy_eV": {"rev-vdW-DF2": -0.36, "r²SCAN+rVV10": -0.45, "optB88-vdW": -0.32, "RPBE": -0.4, "range": "0.13 eV, 34% of their mean size (0.13 eV without RPBE)", "signs": "agree"}, "rates": {"about": "By transition-state theory, at kT/h over the highest in free energy of the top and the two sides, with no tunnelling, diffusion or count of equivalent paths. Where two fragments meet, a constant is per site, and is to be multiplied by both coverages. The adsorbate's atoms vibrate harmonically on a rigid slab, with imaginary modes and those under 50 cm⁻¹ raised to that, which understates the entropy of what is loosely bound.", "°C": [200, 300, 400], "forward": {"rev-vdW-DF2_zero_point_change_to_the_top_eV": -0.03, "rev-vdW-DF2_prefactor_over_the_top_at_300_°C_per_s": "4.8e+12", "log10_rate_constant_per_s": {"rev-vdW-DF2": [5.8, 7.0, 7.9], "r²SCAN+rVV10": [5.5, 6.8, 7.7], "optB88-vdW": [6.1, 7.3, 8.1], "RPBE": [4.8, 6.2, 7.2], "range": [1.3, 1.1, 0.9], "range_without_RPBE": [0.6, 0.5, 0.4]}}, "backward": {"rev-vdW-DF2_zero_point_change_to_the_top_eV": 0.01, "rev-vdW-DF2_prefactor_over_the_top_at_300_°C_per_s": "1.2e+12", "log10_rate_constant_per_s": {"rev-vdW-DF2": [0.8, 2.8, 4.2], "r²SCAN+rVV10": [-0.3, 1.8, 3.3], "optB88-vdW": [1.7, 3.5, 4.8], "RPBE": [-0.5, 1.7, 3.2], "range": [2.2, 1.8, 1.6], "range_without_RPBE": [2.0, 1.7, 1.5]}}}, "in_rev-vdW-DF2": {"apart": {"Mo(PF2)(PF3)3*": "Mo to 4 Mo; P to 1 Mo; F to 1 Mo (×2); P to 3 Mo", "Mo(PF3)3*": "Mo to 4 Mo; F to 1 Mo (×2); P to 1 Mo", "PF2*": "P to 4 Mo"}, "along_the_path": {"before": {"eV_against_the_top_on_the_structures_mesh": -0.55, "parting_Mo1–P15_Å": 2.58, "bonded": "Mo to 4 Mo; F to 1 Mo (×2); P to 1 Mo; P to 2 Mo"}, "top": {"eV_against_the_top_on_the_structures_mesh": 0.0, "parting_Mo1–P15_Å": 3.77, "bonded": "Mo to 3 Mo; P to 1 Mo; P to 3 Mo; F to 1 Mo"}, "after": {"eV_against_the_top_on_the_structures_mesh": -0.6, "parting_Mo1–P15_Å": 5.29, "bonded": "Mo to 4 Mo; F to 1 Mo (×3); P to 3 Mo"}}, "at_the_top": {"bonds_to_the_slab_Å": {"Mo1–Mo(s)": [2.45, 2.77, 3.06], "P7–Mo(s)": [3.12], "P15–Mo(s)": [2.35, 2.39, 2.77], "F16–Mo(s)": [2.41]}, "own_bonds_Å": {"Mo1–P3": 2.39, "F2–P3": 1.59, "P3–F4": 1.58, "P3–F5": 1.61, "Mo1–P7": 2.33, "F6–P7": 1.6, "P7–F8": 1.59, "P7–F9": 1.64, "Mo1–P11": 2.27, "F10–P11": 1.64, "P11–F12": 1.59, "P11–F13": 1.62, "F14–P15": 1.61, "P15–F16": 1.72}, "bader_charge_e": -1.42, "bader_charges_e": {"Mo1": 0.35, "F2": -0.8, "P3": 2.17, "F4": -0.78, "F5": -0.82, "F6": -0.81, "P7": 2.02, "F8": -0.79, "F9": -0.82, "F10": -0.82, "P11": 2.0, "F12": -0.79, "F13": -0.82, "F14": -0.79, "P15": 0.86, "F16": -0.79}, "work_function_eV": {"clean": 4.84, "with_it": 5.34}, "d_band_centre_of_the_bonded_atoms_when_clean_eV": -0.2, "largest_move_of_a_slab_atom_Å": 0.12, "wavenumbers_cm-1": "22i 25 33 42 43 54 64 66 75 82 99 101 114 118 123 156 169 173 178 192 196 206 230 258 275 291 292 311 327 336 348 357 365 382 466 475 485 540 626 660 684 721 747 756 771 781 807 831", "structure_Å": "Mo1 0.00 0.00 2.12; F2 -2.97 0.51 3.74; P3 -1.57 1.22 3.45; F4 -1.25 1.64 4.93; F5 -2.21 2.61 2.98; F6 3.36 -0.28 3.07; P7 1.91 -0.95 3.06; F8 1.92 -1.29 4.62; F9 2.41 -2.45 2.64; F10 -0.40 -3.31 2.60; P11 -1.03 -1.84 2.97; F12 -1.11 -2.13 4.53; F13 -2.56 -2.31 2.69; F14 0.42 3.59 3.43; P15 0.89 3.66 1.89; F16 2.42 4.28 2.37; Mo(s) -1.14 -0.46 0.00; Mo(s) 1.75 -0.35 0.00; Mo(s) 0.81 2.15 0.09; Mo(s) 2.60 4.76 0.01; Mo(s) -0.18 4.81 0.09"}}, "notes": ["Whatever has over nine atoms other than H is in a wider cell than the rest. Each energy is taken against its own cell's clean slab."], "run_times": ["a search for a fragment's poses with the learned potential PET-MAD (116 atoms): 1,725 s on 16 vCPUs (AMD EPYC).", "a search for a step's saddles with the learned potential PET-MAD (116 atoms): 2,322 s on 16 vCPUs (AMD EPYC).", "rev-vdW-DF2 search for a saddle and its ends in our DFT code, with the learned potential PET-MAD choosing the steps, 3 runs (116 atoms): 601 to 8,527 s each on 16 vCPUs (AMD EPYC).", "rev-vdW-DF2 relaxation of a slab in our DFT code (100 atoms): 112 s on 16 vCPUs (AMD EPYC).", "rev-vdW-DF2 single point on a slab in our DFT code, with a search for lower electronic states, 3 runs (100 to 116 atoms): 64 to 878 s each on 16 vCPUs (AMD EPYC).", "r²SCAN+rVV10 single point on a slab in our DFT code, with a search for lower electronic states, 2 runs (100 to 116 atoms): 253 to 303 s each on 16 vCPUs (AMD EPYC).", "optB88-vdW single point on a slab in our DFT code, with a search for lower electronic states, 2 runs (100 to 116 atoms): 78 to 97 s each on 16 vCPUs (AMD EPYC).", "RPBE single point on a slab in our DFT code, with a search for lower electronic states, 2 runs (100 to 116 atoms): 63 to 159 s each on 16 vCPUs (AMD EPYC).", "searches for saddles and their ends with a learned potential, and not DFT (116 atoms): 23 s on one shared H100.", "rev-vdW-DF2 relaxation of a held top in our DFT code, with the learned potential PET-MAD choosing the steps (116 atoms): 259 s on 16 vCPUs (AMD EPYC).", "rev-vdW-DF2 force constants of an adsorbate by finite differences in our DFT code, 3 runs (116 atoms): 992 to 2,271 s each on 16 vCPUs (AMD EPYC)."]}